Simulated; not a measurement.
{"formula": "GdN", "space_group": "Fm-3m", "property": "relaxed structure and formation energy", "method": {"name": "r²SCAN", "program": "dft", "known_error": "On compounds other than oxides and halides in our tests, it missed measured formation enthalpies by 0.06 eV per atom and volumes by 1.6% on average. Its competing phases and elements may have used one too. Put on one zero, their energies agreed within 0.13 meV per atom in nine of ten, but about one magnetic run in fifty ended in another state."}, "notes": ["A learned potential took the relaxation's first steps, and DFT finished it. No distortion of lower symmetry was looked for, except any that an order of spins or orbitals brings, so the crystal may be unstable against one.", "The hull is built from a list of measured and predicted phases of these elements, in the same method. Most of those were relaxed by a learned potential and then loosely by DFT, which in a few left the potential's cell as it was.", "The states at the Fermi level are averaged over about 0.1 eV.", "The formation energy is relative to ferromagnetic hcp Gd and N₂ molecules.", "r²SCAN can choose the wrong magnetic order in a metal."], "caution": "Some of these results are doubtful; see the notes after them.", "structure": {"cell": {"a": 4.974}, "sites": [["Gd", "4a", 0, 0, 0], ["N", "4b", 0.5, 0.5, 0.5]], "relaxed_in": "r²SCAN", "before_relaxation": {"source": "a measured one from the Crystallography Open Database", "space_group": "Fm-3m", "cell": {"a": 4.999}, "sites": [["Gd", "4a", 0, 0, 0], ["N", "4b", 0.5, 0.5, 0.5]]}}, "values": {"formation_energy_eV_per_atom": -1.779, "energy_above_hull_meV_per_atom": 0, "cohesive_energy_eV_per_atom": 6.18, "band_gap_eV": 0.0, "states_at_fermi_level_per_eV_per_atom": 0.03, "unenhanced_sommerfeld_coefficient_mJ_per_K2_per_mol_of_atoms": 0.07, "density_g_per_cm3": 9.24, "volume_Å3_per_atom": 15.38, "magnetic_order": "ferromagnetic", "kind_of_order_is_decided_in_this_method": true, "net_moment_μB_per_formula_unit": 7.0, "dimensions_of_bonding": 3, "is_polar": false, "nearest_neighbours_Å": {"Gd–N": 2.49}, "neighbours": {"Gd": "6 N at 2.49 Å and 12 Gd at 3.52 Å [GdN₆ octahedron]", "N": "6 Gd at 2.49 Å"}, "lowest_mixture_of_other_formulas": [{"formula": "Gd4N3", "space_group": "I4/mmm", "share_of_atoms": 0.875, "formation_energy_eV_per_atom": -1.463, "structure_is_from": "Alexandria"}, {"formula": "N2", "space_group": "Pa-3", "share_of_atoms": 0.125, "formation_energy_eV_per_atom": -0.016, "structure_is_from": "the Materials Project"}], "energy_above_that_mixture_meV_per_atom": -497}, "measured": ["Measured at an unlisted temperature: a = 4.999 Å (Wyckoff, Crystal Structures, volume 1, 1963; COD 9008638). The relaxed volume is 1.5% smaller.", "The measured least direct gap is 0.9 eV, in the ferromagnetic state, at 6 K, by optical transmission, on a film (Trodahl et al., arXiv:0705.2912, 2007).", "The measured magnetic order is ferromagnetic, at 10 K, by SQUID magnetometry, on a film 14 nm thick (Natali et al., arXiv:1004.5428, 2010).", "The measured net moment is about 7 μB per formula unit, at a low temperature, by SQUID magnetometry, on an epitaxial film (Trewick et al., arXiv:2502.02005, 2025).", "The measured Curie temperature is about 69 K (quoted by Doll, arXiv:0801.3152, 2008).", "Another published value of the Curie temperature is 58 K (quoted by Larson and Lambrecht, arXiv:cond-mat/0604374, 2006).", "The measured Weiss temperature is 81 K (quoted by Larson and Lambrecht, arXiv:cond-mat/0604374, 2006).", "A real order can be non-collinear, or repeat over a longer distance than any of the few arrangements that are calculated.", "A measured moment includes the orbital part, which a calculation without spin–orbit coupling leaves out.", "Measured on GdN (Fm-3m): band gap 0.95 eV (film, 95 nm, optical absorption).", "Measured: density 9.14 g/cm³ (cubic).", "Measured: density 9.1 g/cm³ (cubic, theoretical density).", "Measured: density 9.14 g/cm³ (cubic, theoretical).", "Measured: formation enthalpy -1.72 eV/atom (rock salt).", "Measured: formation enthalpy -331 kJ/mol (rock salt).", "Measured: formation enthalpy -331 kJ/mol, or -1.72 eV/atom (rock salt).", "Measured: saturation moment per atom 3.5 μB.", "Measured: saturation moment per atom 3.3 μB (0 K).", "Measured: volume 15.62 Å³/atom (diffraction)."], "notes_on_the_results": {"notes": ["Learned potentials relaxed some other structures of this formula and put them higher, and DFT didn't calculate them. The nearest is in space group P6_3/mmc, and is estimated to lie about 95 meV per atom higher.", "The relaxed crystal is itself among the listed phases, one from the Materials Project, and the Materials Project or the COD lists a sample in its space group.", "The gap depends on the magnetic order: on the k-points of the final runs in r²SCAN, an order with opposed spins at +10.4 meV per Gd has a gap of about 0.4 eV, where the given order has none.", "It has no gap, as the valence and conduction bands overlap, by at least 0.47 eV.", "Its bands, in r²SCAN, touch or overlap only slightly, and that functional can close a real gap."]}, "run_times": {"relaxation_and_ground_state": ["r²SCAN single point, 8 runs (spin-polarised): from 4 s (2 atoms, 7×7×7 k-mesh) to 22 s (8 atoms, 864 k-points, light settings) on 4 vCPUs, summing to 80 s.", "r²SCAN single point, 2 runs (8 atoms, spin-polarised): 9 s (864 k-points, light settings) and 12 s (2,048 k-points) on 16 vCPUs (AMD EPYC).", "r²SCAN relaxation, 3 runs (2 atoms, spin-polarised): from 6 s (14×14×14 k-mesh, 5 steps) to 11 s (8,192 k-points, 4 steps) on 4 vCPUs (AMD EPYC), summing to 28 s.", "r²SCAN relaxation, 2 runs (spin-polarised, 5 steps): 9 s (4 atoms, 4,096 k-points) and 13 s (8 atoms, 2,048 k-points) on 16 vCPUs (AMD EPYC).", "r²SCAN single point with band energies, 5 runs (2 atoms, 8,192 k-points, spin-polarised): from 5 s (bands at 8 k-points) to 9 s (bands at 693 k-points) on 4 vCPUs (AMD EPYC), summing to 33 s.", "Together these used 21 vCPU-minutes."]}}